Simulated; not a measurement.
{"formula": "C22H15NOS", "space_group": "P-1", "property": "electric field gradients and quadrupole couplings", "method": {"name": "r²SCAN+rVV10", "program": "dft", "known_error": "In our tests on 74 crystals, 83 quadrupole couplings of various elements lay typically 10% from the measured ones, and within 25% four times in five, though small ones can be far off."}, "notes": ["The gradients are for atoms at rest. Vzz is the tensor's principal value of largest size. A coupling is the size of eQVzz/h, for the isotope's tabulated quadrupole moment Q (Stone, IAEA, INDC(NDS)-0833, 2021). A site's number counts its element's sites in the structure's order.", "Our tests had no ²H, and no ¹⁴N in a molecule. Where water or a CH₃, NH₃ or NH₄ group turns, a measured coupling is an average, and can be far smaller.", "The remaining notes are on the crystal's structure and ground state.", "In a crystal of molecules, the gap in r²SCAN+rVV10 was typically 35 to 45% narrower than by G₀W₀ in our tests."], "caution": "Some of these results are doubtful; see the notes after them.", "values": {"sites": {"C1": {"Vzz_1e21_V_per_m2": 4.69, "asymmetry": 0.1}, "C2": {"Vzz_1e21_V_per_m2": 2.62, "asymmetry": 0.11}, "C3": {"Vzz_1e21_V_per_m2": 2.55, "asymmetry": 0.08}, "C4": {"Vzz_1e21_V_per_m2": 2.78, "asymmetry": 0.16}, "C5": {"Vzz_1e21_V_per_m2": -2.55, "asymmetry": 0.63}, "C6": {"Vzz_1e21_V_per_m2": 2.86, "asymmetry": 0.18}, "C7": {"Vzz_1e21_V_per_m2": 1.91, "asymmetry": 0.64}, "C8": {"Vzz_1e21_V_per_m2": 2.0, "asymmetry": 0.36}, "C9": {"Vzz_1e21_V_per_m2": -3.58, "asymmetry": 0.05}, "C10": {"Vzz_1e21_V_per_m2": 3.16, "asymmetry": 0.06}, "C11": {"Vzz_1e21_V_per_m2": -1.96, "asymmetry": 0.68}, "C12": {"Vzz_1e21_V_per_m2": 2.92, "asymmetry": 0.15}, "C13": {"Vzz_1e21_V_per_m2": 1.52, "asymmetry": 0.77}, "C14": {"Vzz_1e21_V_per_m2": 3.17, "asymmetry": 0.19}, "C15": {"Vzz_1e21_V_per_m2": 1.4, "asymmetry": 0.04}, "C16": {"Vzz_1e21_V_per_m2": 2.99, "asymmetry": 0.14}, "C17": {"Vzz_1e21_V_per_m2": 2.24, "asymmetry": 0.6}, "C18": {"Vzz_1e21_V_per_m2": 3.54, "asymmetry": 0.24}, "C19": {"Vzz_1e21_V_per_m2": -2.57, "asymmetry": 0.24}, "C20": {"Vzz_1e21_V_per_m2": 1.55, "asymmetry": 0.51}, "C21": {"Vzz_1e21_V_per_m2": 2.76, "asymmetry": 0.12}, "C22": {"Vzz_1e21_V_per_m2": 2.89, "asymmetry": 0.21}, "H1": {"Vzz_1e21_V_per_m2": 2.87, "asymmetry": 0.07, "isotope": "2H", "quadrupole_coupling_size_MHz": 0.198, "highest_NQR_line_MHz": 0.152}, "H2": {"Vzz_1e21_V_per_m2": 2.82, "asymmetry": 0.06, "isotope": "2H", "quadrupole_coupling_size_MHz": 0.195, "highest_NQR_line_MHz": 0.149}, "H3": {"Vzz_1e21_V_per_m2": 2.67, "asymmetry": 0.09, "isotope": "2H", "quadrupole_coupling_size_MHz": 0.185, "highest_NQR_line_MHz": 0.143}, "H4": {"Vzz_1e21_V_per_m2": 2.76, "asymmetry": 0.09, "isotope": "2H", "quadrupole_coupling_size_MHz": 0.191, "highest_NQR_line_MHz": 0.148}, "H5": {"Vzz_1e21_V_per_m2": 2.6, "asymmetry": 0.09, "isotope": "2H", "quadrupole_coupling_size_MHz": 0.18, "highest_NQR_line_MHz": 0.139}, "H6": {"Vzz_1e21_V_per_m2": 2.94, "asymmetry": 0.07, "isotope": "2H", "quadrupole_coupling_size_MHz": 0.203, "highest_NQR_line_MHz": 0.156}, "H7": {"Vzz_1e21_V_per_m2": 2.92, "asymmetry": 0.1, "isotope": "2H", "quadrupole_coupling_size_MHz": 0.202, "highest_NQR_line_MHz": 0.156}, "H8": {"Vzz_1e21_V_per_m2": 2.9, "asymmetry": 0.06, "isotope": "2H", "quadrupole_coupling_size_MHz": 0.2, "highest_NQR_line_MHz": 0.153}, "H9": {"Vzz_1e21_V_per_m2": 2.83, "asymmetry": 0.06, "isotope": "2H", "quadrupole_coupling_size_MHz": 0.196, "highest_NQR_line_MHz": 0.15}, "H10": {"Vzz_1e21_V_per_m2": 2.81, "asymmetry": 0.06, "isotope": "2H", "quadrupole_coupling_size_MHz": 0.194, "highest_NQR_line_MHz": 0.149}, "H11": {"Vzz_1e21_V_per_m2": 2.85, "asymmetry": 0.07, "isotope": "2H", "quadrupole_coupling_size_MHz": 0.197, "highest_NQR_line_MHz": 0.151}, "H12": {"Vzz_1e21_V_per_m2": 2.87, "asymmetry": 0.1, "isotope": "2H", "quadrupole_coupling_size_MHz": 0.198, "highest_NQR_line_MHz": 0.154}, "H13": {"Vzz_1e21_V_per_m2": 2.89, "asymmetry": 0.07, "isotope": "2H", "quadrupole_coupling_size_MHz": 0.199, "highest_NQR_line_MHz": 0.153}, "H14": {"Vzz_1e21_V_per_m2": 2.82, "asymmetry": 0.07, "isotope": "2H", "quadrupole_coupling_size_MHz": 0.195, "highest_NQR_line_MHz": 0.149}, "H15": {"Vzz_1e21_V_per_m2": 2.87, "asymmetry": 0.07, "isotope": "2H", "quadrupole_coupling_size_MHz": 0.198, "highest_NQR_line_MHz": 0.152}, "O": {"Vzz_1e21_V_per_m2": 17.1, "asymmetry": 0.63, "isotope": "17O", "quadrupole_coupling_size_MHz": 10.6, "highest_NQR_line_MHz": 2.98}, "N": {"Vzz_1e21_V_per_m2": -7.23, "asymmetry": 0.34, "Vzz_axis": "at 49° to its shortest bond (to C)", "isotope": "14N", "quadrupole_coupling_size_MHz": 3.58, "highest_NQR_line_MHz": 2.99}, "S": {"Vzz_1e21_V_per_m2": 17.3, "asymmetry": 0.85, "isotope": "33S", "quadrupole_coupling_size_MHz": 29.0, "highest_NQR_line_MHz": 16.1}}}, "structure": {"cell": {"a": 9.442, "b": 9.218, "c": 10.624, "alpha": 102.78, "beta": 104.62, "gamma": 112.13}, "sites": [["C", "2i", 0.0098, 0.1248, 0.1979], ["C", "2i", 0.0027, 0.4197, 0.8174], ["C", "2i", 0.0319, 0.3703, 0.5927], ["C", "2i", 0.0399, 0.5792, 0.3175], ["C", "2i", 0.1215, 0.3682, 0.8618], ["C", "2i", 0.1506, 0.3188, 0.6363], ["C", "2i", 0.1963, 0.318, 0.7716], ["C", "2i", 0.2164, 0.8393, 0.0058], ["C", "2i", 0.2207, 0.823, 0.8726], ["C", "2i", 0.2962, 0.0184, 0.4437], ["C", "2i", 0.3002, 0.3169, 0.9887], ["C", "2i", 0.308, 0.0505, 0.5809], ["C", "2i", 0.3181, 0.2835, 0.8551], ["C", "2i", 0.3302, 0.8187, 0.1003], ["C", "2i", 0.337, 0.7835, 0.8365], ["C", "2i", 0.4048, 0.138, 0.4084], ["C", "2i", 0.4306, 0.2016, 0.6838], ["C", "2i", 0.4326, 0.2377, 0.8275], ["C", "2i", 0.449, 0.7595, 0.9317], ["C", "2i", 0.4504, 0.7793, 0.0686], ["C", "2i", 0.4578, 0.6805, 0.3514], ["C", "2i", 0.4726, 0.7115, 0.4895], ["H", "2i", 0.0064, 0.6306, 0.5127], ["H", "2i", 0.0531, 0.539, 0.1141], ["H", "2i", 0.0449, 0.9972, 0.8848], ["H", "2i", 0.0827, 0.1214, 0.2934], ["H", "2i", 0.0864, 0.2224, 0.1672], ["H", "2i", 0.1306, 0.5376, 0.3536], ["H", "2i", 0.1228, 0.8634, 0.0338], ["H", "2i", 0.2062, 0.2809, 0.5662], ["H", "2i", 0.2008, 0.9004, 0.3647], ["H", "2i", 0.221, 0.9597, 0.6087], ["H", "2i", 0.3269, 0.8307, 0.203], ["H", "2i", 0.3355, 0.7685, 0.7319], ["H", "2i", 0.3933, 0.1135, 0.3008], ["H", "2i", 0.3611, 0.5648, 0.2701], ["H", "2i", 0.3887, 0.618, 0.5175], ["O", "2i", 0.1154, 0.8401, 0.7719], ["N", "2i", 0.186, 0.3641, 0.9943], ["S", "2i", 0.4173, 0.2958, 0.1294]], "relaxed_in": "r²SCAN+rVV10", "starting_structure": "a measured one from the Crystallography Open Database"}, "ground_state": {"method": "r²SCAN+rVV10", "program": "dft", "energy_above_hull_meV_per_atom": 206, "magnetic_order": "none"}, "notes_on_the_results": {"notes": ["By Löwdin's projections, N's p orbital along the axis of Vzz holds 1.57 electrons, and the two across it 1.19 each on average. These counts move charge from anions to cations, so they compare only between sites with like neighbours, and to about 0.03 electron. In our tests such counts followed large changes of a gradient, but not always those of about 10%.", "Where the asymmetry is near 1, Vzz's sign and axis say little.", "The remaining notes are on the crystal's structure and ground state.", "Its volume ends 6% smaller than in the measured structure from which it began. The calculation leaves out thermal and zero-point expansion."]}, "run_times": {"this_property": ["r²SCAN+rVV10 single point with electric field gradients (80 atoms, 60 k-points): 54 s on 16 vCPUs (Intel Xeon).", "r²SCAN+rVV10 single point (80 atoms, 60 k-points): 74 s on 16 vCPUs (Intel Xeon).", "Together these used 34 vCPU-minutes."]}}